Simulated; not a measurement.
{"formula": "NaLiNi(PO4)F", "space_group": "P2_1/c", "property": "electric field gradients and quadrupole couplings", "method": {"name": "r²SCAN+U (U = 2.4 eV on Ni)", "program": "our DFT code", "known_error": "In our tests on 74 crystals, none a known magnet or with a U, 83 quadrupole couplings lay typically 10% from the measured ones, but small ones can be far off, and in four salts with nearly degenerate d orbitals Fe's Mössbauer splittings were mostly 1.6 to 3 times too large."}, "notes": ["The gradients are for atoms at rest. Vzz is the tensor's principal value of largest size. A coupling is the size of eQVzz/h, for the isotope's tabulated quadrupole moment Q (Stone, IAEA, INDC(NDS)-0833, 2021). A site's number counts its element's sites in the structure's order.", "The gradient at Ni is less sure than the known error says. In our repeats of gradients over 0.3 × 10²¹ V/m² that passed our other checks, our DFT code's and VASP's sizes differed by over a quarter at 17 of 48 sites of Ni and 12 of 44 of Ir, against 4% of all others.", "The gradients are those of the magnetic state, whose order, uneven filling of the orbitals or slight distortion can give a site a gradient or an asymmetry that the structure's symmetry forbids. Where it makes a site's atoms differ, the largest is given. An NQR line leaves out the hyperfine field of that order, which would split it.", "The remaining notes are on the crystal's structure and ground state.", "In our tests on oxides of divalent Mn or Ni, the gap in r²SCAN with a U was mostly too narrow, by up to 1.8 eV.", "r²SCAN+U can choose the wrong magnetic order, or give one to a crystal that really has none."], "caution": "Some of these results are doubtful; see the notes after them.", "values": {"sites": {"Na": {"Vzz_1e21_V_per_m2": -0.57, "asymmetry": 0.35, "Vzz_axis": "at 14° to its shortest bond (to O)", "isotope": "23Na", "quadrupole_coupling_size_MHz": 1.44, "highest_NQR_line_MHz": 0.735}, "Li": {"Vzz_1e21_V_per_m2": 0.119, "asymmetry": 0.82, "isotope": "7Li", "quadrupole_coupling_size_MHz": 0.115, "highest_NQR_line_MHz": 0.064}, "Ni": {"Vzz_1e21_V_per_m2": -2.44, "asymmetry": 0.17, "isotope": "61Ni", "quadrupole_coupling_size_MHz": 9.56, "highest_NQR_line_MHz": 4.8}, "P": {"Vzz_1e21_V_per_m2": -1.25, "asymmetry": 0.62}, "O1": {"Vzz_1e21_V_per_m2": 7.82, "asymmetry": 0.04, "isotope": "17O", "quadrupole_coupling_size_MHz": 4.84, "highest_NQR_line_MHz": 1.45}, "O2": {"Vzz_1e21_V_per_m2": 8.96, "asymmetry": 0.3, "isotope": "17O", "quadrupole_coupling_size_MHz": 5.55, "highest_NQR_line_MHz": 1.64}, "O3": {"Vzz_1e21_V_per_m2": 8.87, "asymmetry": 0.5, "isotope": "17O", "quadrupole_coupling_size_MHz": 5.49, "highest_NQR_line_MHz": 1.58}, "O4": {"Vzz_1e21_V_per_m2": 9.13, "asymmetry": 0.68, "isotope": "17O", "quadrupole_coupling_size_MHz": 5.65, "highest_NQR_line_MHz": 1.58}, "F": {"Vzz_1e21_V_per_m2": -4.08, "asymmetry": 0.24}}}, "structure": {"cell": {"a": 6.782, "b": 11.174, "c": 5.011, "beta": 89.68}, "sites": [["Na", "4e", 0.0123, 0.1658, 0.2466], ["Li", "4e", 0.2386, 0.08, 0.7347], ["Ni", "4e", 0.4799, 0.1722, 0.266], ["P", "4e", 0.2561, 0.5817, 0.7263], ["O", "4e", 0.0433, 0.6244, 0.7633], ["O", "4e", 0.2826, 0.0417, 0.359], ["O", "4e", 0.3043, 0.5731, 0.4239], ["O", "4e", 0.3968, 0.6714, 0.8637], ["F", "4e", 0.29, 0.2118, 0.9622]], "relaxed_in": "r²SCAN+U (U = 2.4 eV on Ni)", "starting_structure": "a measured one from the Crystallography Open Database"}, "ground_state": {"method": "r²SCAN+U", "program": "our DFT code", "energy_above_hull_meV_per_atom": 0, "magnetic_order": "ferromagnetic", "kind_of_order_is_decided_in_this_method": false}, "notes_on_the_results": {"notes": ["Where the asymmetry is near 1, Vzz's sign and axis say little.", "The remaining notes are on the crystal's structure and ground state.", "The magnetic order is undecided, since the lowest states are too close to rank with confidence.", "The gap depends on the order: in r²SCAN+U and on the same k-points, another state, with opposed spins and no net moment, has a gap that is 0.07 eV wider."]}, "run_times": {"this_property": ["Our DFT code, r²SCAN+U single point with electric field gradients (36 atoms, 108 k-points, spin-polarised): 70 s on 16 vCPUs (AMD EPYC)."]}}